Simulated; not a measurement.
{"formula": "Ti3O5F", "space_group": "P-1", "property": "magnetic ground state among collinear orders", "method": {"name": "r²SCAN+U (U = 1.4 eV on Ti)", "program": "dft", "known_error": "On oxides and halides with a U in our tests, it told rightly whether a magnet has a net moment or is an antiferromagnet in 158 of 184, missed measured ordered moments by 0.3 μB on average, and gave an order to 10 of 11 that really have none. Its competing phases and elements may have used one too. Put on one zero, their energies agreed within 0.13 meV per atom in nine of ten, but about one magnetic run in fifty ended in another state."}, "notes": ["The moments are spins alone, and a site's is that within a sphere whose radius is about 0.4 of its atom's shortest bond.", "A label such as Ti1 counts that element's sites, in the structure's order.", "The crystal's structure is within 0.1 Å of space group C2/m.", "A U can give moments to a compound with one d electron that really has none, as it does the metal SrVO₃, and VO₂, whose ions really pair.", "With a U, an order of the d orbitals can distort a crystal far more than it really does."], "caution": "Some of these results are doubtful; see the notes after them.", "structure": {"cell": {"a": 5.543, "b": 5.564, "c": 7.338, "alpha": 71.07, "beta": 70.71, "gamma": 70.85}, "sites": [["Ti", "1a", 0, 0, 0], ["Ti", "1b", 0, 0, 0.5], ["Ti", "2i", 0.3256, 0.329, 0.1569], ["Ti", "2i", 0.3528, 0.3539, 0.6772], ["O", "2i", 0.0266, 0.6246, 0.677], ["O", "2i", 0.2437, 0.2372, 0.9602], ["O", "2i", 0.3029, 0.6944, 0.0007], ["O", "2i", 0.3641, 0.9751, 0.3276], ["O", "2i", 0.435, 0.4325, 0.3747], ["F", "2i", 0.1135, 0.1072, 0.6953]], "relaxed_in": "r²SCAN+U (U = 1.4 eV on Ti)", "starting_structure": "a calculated one from the Alexandria database"}, "values": {"magnetic_order": "ferromagnetic", "kind_of_order_is_decided_in_this_method": false, "net_moment_μB_per_formula_unit": 1.0, "magnetisation_T": 0.12, "site_moments_μB": {"Ti1": 0.69, "Ti2": 0.68}, "list_of_orders": [{"order": "parallel spins", "energy_meV_per_magnetic_atom": 0}, {"order": "spins opposed in none of the Ti1–Ti2 pairs at 3.67 Å, none of the Ti1–Ti1 pairs at 5.54 Å and all at 5.56 Å", "energy_meV_per_magnetic_atom": 0.1}, {"order": "spins opposed in none of the Ti1–Ti2 pairs at 3.67 Å, all of the Ti1–Ti1 pairs at 5.54 Å and none at 5.56 Å", "energy_meV_per_magnetic_atom": 0.3}, {"order": "spins opposed in all of the Ti1–Ti2 pairs at 3.67 Å, none of the Ti1–Ti1 pairs at 5.54 Å and all at 5.56 Å", "energy_meV_per_magnetic_atom": 2.6}]}, "ground_state": {"method": "r²SCAN+U", "program": "dft", "energy_above_hull_meV_per_atom": 20}, "notes_on_the_results": {"notes": ["By their coarse meshes of k-points, the list's energies can be several meV off.", "The crystal's relaxation began in space group C2/m with 18 atoms in the primitive cell, and didn't keep that symmetry.", "The crystal lies 20 meV per atom above another structure of this formula, one built by analogy with a form of V₃O₅F, in space group Pmn2_1.", "The magnetic order is undecided, since the lowest states are too close to rank with confidence. One of them has opposed spins and no net moment, and the values are for another.", "This is the lowest state found from 13 collinear starts. The list's distances and energies, per magnetic atom, are from rougher runs with fewer k-points, on the structure relaxed from parallel spins. With the full k-points, and relaxed only where that promised a gain, the best other state lies 0.1 meV per magnetic atom higher. The gap depends on the order: in r²SCAN+U and on the same k-points, another state, with opposed spins and no net moment, has a gap that is 0.15 eV wider. The list leaves out further states, from +0.3 up. The atoms that count as magnetic here are 1/3 of the Ti.", "The electrons with a U may settle in several states, and this is the lowest that a search found in this cell. The orbitals with a U have less symmetry than the starting structure, and the atoms were free to follow."]}}